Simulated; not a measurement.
{"formula": "Ta2Co3Ni3", "space_group": "Pmmm", "property": "magnetocrystalline anisotropy and orbital moments", "method": {"name": "r²SCAN with spin–orbit coupling, in the projected form, by second variation, summed by tetrahedra", "program": "dft", "known_error": "On 20 ferromagnetic metals in our tests, given their measured structures and orders, it had the measured easy direction for 16 and the anisotropy constant within a factor of two for 10, but another order can reverse its sign. r²SCAN has no unique form for spins that can tilt. On 60 random magnets with small cells, in the DFT code but with smearing, older PAW data and coarser k-meshes, the spin–orbit part in its multicollinear form, which we trust less, differed from the projected form's by a median of 21%, and had the other sign for 6. In the projected form, second variation came within 10% of self-consistent runs for 56 of the 58 of those that had both."}, "notes": ["With so heavy an element, second variation can be a third off a self-consistent result.", "The anisotropy is for 0 K, and includes the dipolar energy. We haven't tested the orbital moments against measurements.", "An element's sites are numbered as they come in the structure.", "The remaining notes are on the crystal's structure and ground state.", "r²SCAN puts the magnetic metals Cr, Fe and Co too low in energy beside many of their compounds, so one that has been made can seem unstable, most of all where that element is among its competing phases."], "caution": "The crystal's structure or ground state is in some doubt; see the notes after the results.", "values": {"anisotropy_constant_MJ_per_m3": 0.15, "anisotropy_energy_meV_per_magnetic_atom": 0.03, "easy_axis": "c", "hard_axis": "b", "direction_is_clear_of_the_k_point_error": true, "spin_magnetisation_T": 0.09, "orbital_moments_μB": {"spins along c": {"Ta": -0.005, "Co1": 0.015, "Co2": 0.012, "Co3": 0.024, "Ni1": 0.001, "Ni2": -0.001}, "spins along a": {"Ta": -0.006, "Co1": 0.022, "Co2": 0.012, "Co3": 0.027, "Ni1": 0.003, "Ni2": 0.004}}}, "structure": {"cell": {"a": 3.624, "b": 3.688, "c": 7.086}, "sites": [["Ta", "2q", 0, 0, 0.2464], ["Co", "1b", 0.5, 0, 0], ["Co", "1d", 0.5, 0, 0.5], ["Co", "1e", 0, 0.5, 0], ["Ni", "1g", 0, 0.5, 0.5], ["Ni", "2t", 0.5, 0.5, 0.2497]], "relaxed_in": "r²SCAN", "starting_structure": "a calculated one from the Alexandria database"}, "ground_state": {"method": "r²SCAN", "program": "dft", "energy_above_hull_meV_per_atom": 35, "magnetic_order": "ferromagnetic"}, "notes_on_the_results": {"notes": ["Spin–orbit coupling is added to the collinear state by second variation. In r²SCAN the spin moments within atomic spheres are Ta −0.11, Co1 0.47, Co2 0.25, Co3 0.51, Ni2 0.05 μB.", "The easiest direction is c. Spins along a cost 0.0302 meV per magnetic atom more, and along b, the hardest, 0.0438. The barrier between the first two is K = 0.153 MJ/m³, to within about 0.021 from the k-points and how they are summed.", "In meV per magnetic atom, the energy along a less that along c is made of +0.0399 from spin–orbit coupling in second variation with smearing, −0.0082 from removing the smearing and −0.0016 from the dipolar fields between the atoms (without a sample's shape). Half the change in each element's spin–orbit energy is Ta +0.0282, Co −0.0216, Ni +0.0080. That splits what two elements cause together equally between them, and would add up to the first part if second order were exact. Here the shares add up to +0.0146, which is far from it, so they are at best a rough guide to which element causes the anisotropy.", "Orbital moments are means over a site's atoms, projected on orthogonalised (Löwdin) atomic orbitals, in second variation, and positive where parallel to the atom's spin.", "The anisotropy field 2|K|/M would be 4.1 T and the hardness 4.64, but no field, magnetic hardness or energy product is given as a value where μ₀M is under 0.2 T.", "The dipolar part is summed over the spin density of the run without spin–orbit coupling. It leaves out each atom's field on itself, taking an atom to be all the points that lie nearest to it.", "In its projected form, r²SCAN sees the spin density only along the direction that is being tested, so a tilt of the spins away from that direction has no exchange field.", "By the DFT code's own check, second variation's spin–orbit part may be off even in sign, through terms of higher order in the coupling or too coarse a k-mesh.", "The finest k-mesh has 3,456 points. The directions' energies are summed on it by tetrahedra, which have no smearing but converge more slowly with the k-mesh. The density, the spin and orbital moments and the elements' shares have a Gaussian smearing of 0.1 eV. The PAW data and the cutoff, of 561 eV, are the defaults of the DFT code.", "The remaining notes are on the crystal's structure and ground state.", "DFT often gives a metal weak moments that the real one lacks, so this one's may not be real."]}, "run_times": {"this_property": ["r²SCAN single point (8 atoms, 432 k-points, spin-polarised): 53 s on 4 vCPUs (Intel Xeon).", "NumPy and SciPy, dipolar sum over the spin density: 4 s on 4 vCPUs (Intel Xeon).", "r²SCAN single point with force-theorem magnetic anisotropy, continued from the converged state (8 atoms, 432 k-points, 3,456-point k-mesh for the non-self-consistent bands, spin-polarised): 5.6 min on 4 vCPUs (Intel Xeon).", "Together these used 26 vCPU-minutes."]}}